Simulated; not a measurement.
{"formula": "V2CoPd", "space_group": "P4/mmm", "property": "relaxed structure and formation energy", "method": {"name": "r²SCAN", "program": "dft", "known_error": "On magnetic metals in our tests, it missed measured formation enthalpies by 0.08 eV per atom and volumes by 2% on average. Its competing phases and elements may have used any of our builds. Put on one zero, their energies agreed within 0.13 meV per atom in nine of ten, but about one magnetic run in fifty ended in another state."}, "notes": ["A learned potential took the relaxation's first steps, and DFT finished it. No distortion of lower symmetry was looked for, except any that an order of spins or orbitals brings, so the crystal may be unstable against one.", "The hull is built from a list of measured and predicted phases of these elements, in the same method. Most of those were relaxed by a learned potential and then loosely by DFT, which in a few left the potential's cell as it was.", "In our tests the cohesive energies of 22 transition metals missed by 0.4 eV per atom on average, and a compound carries its elements' errors in proportion.", "The states at the Fermi level are averaged over about 0.1 eV.", "Our list of phases has no other structure of this formula, so none was compared.", "r²SCAN puts the magnetic metals Cr, Fe and Co too low in energy beside many of their compounds, so one that has been made can seem unstable, most of all where that element is among its competing phases. In our tests, the formation energies of CoSb, Co₂P, Zr₂Co, HfCo₂, FeGe, FeSi and Cr₃Si lay about 0.1 to 0.2 eV per atom above measured ones, but those of Pt's alloys with Cr or Fe (CrPt₃, FePt, FePt₃ and Fe₃Pt) lay about as far below.", "r²SCAN can give a metal moments that are too large, or that the real one lacks, and can choose the wrong order."], "caution": "Some of these results are doubtful; see the notes after them.", "structure": {"cell": {"a": 2.661, "c": 7.311}, "sites": [["V", "2g", 0, 0, 0.2288], ["Co", "1c", 0.5, 0.5, 0], ["Pd", "1d", 0.5, 0.5, 0.5]], "relaxed_in": "r²SCAN", "before_relaxation": {"source": "a calculated one from the Alexandria database", "space_group": "P4/mmm", "cell": {"a": 2.641, "c": 7.434}, "sites": [["V", "2g", 0, 0, 0.229], ["Co", "1c", 0.5, 0.5, 0], ["Pd", "1d", 0.5, 0.5, 0.5]]}}, "values": {"formation_energy_eV_per_atom": -0.148, "energy_above_hull_meV_per_atom": 67, "cohesive_energy_eV_per_atom": 4.69, "band_gap_eV": 0.0, "states_at_fermi_level_per_eV_per_atom": 0.83, "unenhanced_sommerfeld_coefficient_mJ_per_K2_per_mol_of_atoms": 1.97, "density_g_per_cm3": 8.57, "volume_Å3_per_atom": 12.94, "magnetic_order": "antiferromagnetic", "kind_of_order_is_decided_in_this_method": true, "net_moment_μB_per_formula_unit": 0.0, "dimensions_of_bonding": 3, "is_polar": false, "nearest_neighbours_Å": {"V–Co": 2.52, "Pd–Pd": 2.66}, "neighbours": {"V": "4 Co at 2.52 Å, 4 V at 2.66 Å and 4 Pd at 2.73 Å [cuboctahedron]", "Co": "8 V at 2.52 Å and 4 Co at 2.66 Å [cuboctahedron]", "Pd": "4 Pd at 2.66 Å and 8 V at 2.73 Å [cuboctahedron]"}, "shortest_distances_of_other_pairs_Å": {"Co–Pd": 3.66}, "lowest_mixture_of_other_formulas": [{"formula": "VCo", "space_group": "Pm-3m", "share_of_atoms": 0.375, "formation_energy_eV_per_atom": -0.155, "structure_is_from": "the Materials Project"}, {"formula": "VPd2", "space_group": "Immm", "share_of_atoms": 0.375, "formation_energy_eV_per_atom": -0.314, "structure_is_from": "the Materials Project"}, {"formula": "V3Co", "space_group": "Pm-3n", "share_of_atoms": 0.25, "formation_energy_eV_per_atom": -0.16, "structure_is_from": "the Materials Project"}], "energy_above_that_mixture_meV_per_atom": 67}, "notes_on_the_results": {"notes": ["The formation energy is relative to bcc V, ferromagnetic fcc Co (lower in r²SCAN than its usual form) and fcc Pd (ferromagnetic in r²SCAN, unlike the real metal; the moments lower that metal by about 10 meV per Pd atom).", "In its magnetic order, a distortion strains the crystal by up to 0.6%, which is averaged out in the structure that is given."]}, "run_times": {"relaxation_and_ground_state": ["The learned potential PET-OMat, first guess at the structure, which DFT may not use (4 atoms): 7 s on 4 vCPUs (AMD EPYC).", "r²SCAN single point, 15 runs: from 6 s (4 atoms, 800 k-points, light settings) to 35 s (8 atoms, 400 k-points, spin-polarised, light settings) on 4 vCPUs, summing to 4.6 min.", "r²SCAN single point, 5 runs (spin-polarised): from 8 s (8 atoms, 400 k-points, light settings) to 25 s (16 atoms, 256 k-points, light settings) on 16 vCPUs (AMD EPYC), summing to 80 s.", "r²SCAN relaxation, 3 runs (4 atoms, 726 k-points): from 11 s (6 steps) to 21 s (spin-polarised, 6 steps) on 4 vCPUs, summing to 48 s.", "r²SCAN relaxation, 3 runs (spin-polarised): from 13 s (8 atoms, 384 k-points, 5 steps) to 22 s (4 atoms, 4,056 k-points, 6 steps) on 16 vCPUs, summing to 52 s.", "r²SCAN single point with band energies (8 atoms, 2,028 k-points, bands at 366 k-points, spin-polarised): 30 s on 16 vCPUs (Intel Xeon).", "Together these used 65 vCPU-minutes."]}}